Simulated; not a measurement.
{"formula": "C7H6BFO3", "space_group": "P-1", "property": "lattice thermal conductivity", "of": {"temperature_K": 600}, "method": {"name": "the phonons' Boltzmann equation with three-phonon, four-phonon and isotope scattering, and wave-like tunnelling between branches, on forces from r²SCAN+rVV10", "program": "The DFT code, phono3py 4.13 and FourPhonon 1.3, with our own scripts for the force constants", "known_error": "In our tests near 300 K, some in PBEsol, crystals that were too anharmonic for this method or had imaginary modes came out at 0.3 to 4 times the measured value."}, "notes": ["An element's sites are numbered in the order in which the structure lists them.", "Wavevectors q are in the reciprocal axes of the conventional cell.", "The remaining notes are on the crystal's structure and ground state.", "In a crystal of molecules, the gap in r²SCAN+rVV10 was typically 35 to 45% narrower than by G₀W₀ in our tests."], "caution": "Some of these results are doubtful; see the notes after them.", "structure": {"cell": {"a": 6.834, "b": 7.479, "c": 7.966, "alpha": 102.57, "beta": 104.73, "gamma": 113.55}, "sites": [["C", "2i", 0.1552, 0.346, 0.1755], ["C", "2i", 0.1694, 0.273, 0.3205], ["C", "2i", 0.2071, 0.5535, 0.2166], ["C", "2i", 0.2322, 0.3954, 0.5057], ["C", "2i", 0.2372, 0.2885, 0.6386], ["C", "2i", 0.2696, 0.6806, 0.398], ["C", "2i", 0.2842, 0.6083, 0.5458], ["H", "2i", 0.1104, 0.2439, 0.0366], ["H", "2i", 0.1889, 0.1231, 0.5796], ["H", "2i", 0.2027, 0.6183, 0.1074], ["H", "2i", 0.3103, 0.8423, 0.4258], ["H", "2i", 0.393, 0.6072, 0.8888], ["H", "2i", 0.4385, 0.0684, 0.8662], ["B", "2i", 0.3655, 0.7806, 0.7423], ["O", "2i", 0.2913, 0.3645, 0.8071], ["O", "2i", 0.3792, 0.9661, 0.7402], ["O", "2i", 0.4269, 0.7543, 0.9081], ["F", "2i", 0.1234, 0.0722, 0.2793]], "relaxed_in": "r²SCAN+rVV10", "starting_structure": "a measured one from the Crystallography Open Database"}, "values": {"conductivity_W_per_m_K": null}, "ground_state": {"method": "r²SCAN+rVV10", "program": "dft", "energy_above_hull_meV_per_atom": 277, "magnetic_order": "none"}, "notes_on_the_results": {"notes": ["The conductivity isn't settled, since the calculation gives its phonons a mean width of 34.6% of their frequencies, counting none as over 100%, which is too wide for the method, whose limit is 8%. That width may be the method's error, since the crystal has stiff bonds, with phonons up to 3411 cm⁻¹, and where such bonds swing, as in a molecular ion, this method can overstate four-phonon scattering. Without four-phonon scattering, whose calculated rates are unsure once they are so high, the mean width would be 4.7%. The fitted force constants give no imaginary phonon.", "Much of the heat would pass by tunnelling between modes, which this method overestimates in a crystal of weakly bound layers, chains or molecules. The solution itself came to 2.17 W/(m K), as a mean over directions. That and the figures below may be far off, and count as no values. In our tests, crystals that were too anharmonic mostly came out at 0.4 to 0.9 times their measured conductivities, but CuI at 4 times. The force constants were fitted to the forces in 142 randomly displaced supercells, with Born charges found by perturbation theory with r²SCAN.", "By direction, the solution came to 0.36 W/(m K) along a, 3.22 along b and 2.78 along c, and its principal values are 0.10, 2.73 and 3.69. The lowest lies 16° from a. The lowest isn't settled, since much of it is tunnelling between modes, which this method overestimates across weakly bound layers or chains. The middle principal value, 2.73, may be too high, since 98% of it is tunnelling between modes, which this method overestimates across weakly bound chains or molecules.", "The heat capacity is 2.87 MJ/(m³ K). In displacements as large as classical thermal motion's, the cubic forces are 18% of the harmonic ones. The strongest bonds set that figure, which says little of a loosely held atom. Over all the modes, most of which carry little heat, the phonons' widths are on average 34.6% of their frequencies, and would be 4.7% without four-phonon scattering. Four-phonon collisions make 61% of the scattering of those that carry the heat.", "Half of the heat is carried by phonons below 36 cm⁻¹, and nine tenths below 366, in a spectrum that reaches 3411 and whose widest gap runs from 1684 to 3046. Half is carried by free paths of over 0.83 nm, in modes that hold 0.62% of the heat capacity. Half is carried by phonons that are faster than 1.7 km/s, and half by those that live longer than 0.45 ps. These medians follow whichever modes still carry the heat, so more scattering can raise them.", "By frequency, in steps of 100 cm⁻¹ from zero, the shares of the heat are 83, 3, 2, 2, 0, 1, 2, 0 and 1%, with 5% above 900. By branch, counted from the lowest at each wavevector, the first 6 carry 33, 26, 14, 3, 3 and 2%, and the other 102 together 20%.", "These are the 8 modes with the largest shares of the heat on this mesh of 125 wavevectors, each with its number of equivalent wavevectors, its frequency, speed and lifetime, and their joint share: branch 2 at q = (0, 1/5, 0), ×2, 26 cm⁻¹, 2.3 km/s, 1.3 ps, 4.2%; branch 1 at q = (0, 0, 1/5), ×2, 11 cm⁻¹, 1.6 km/s, 2.7 ps, 4.0%; branch 1 at q = (0, 1/5, 0), ×2, 15 cm⁻¹, 1.7 km/s, 2.0 ps, 3.6%; branch 1 at q = (1/5, −1/5, 0), ×2, 22 cm⁻¹, 2.8 km/s, 0.68 ps, 3.6%; branch 1 at q = (1/5, 0, −1/5), ×2, 22 cm⁻¹, 2.3 km/s, 0.96 ps, 3.2%; branch 2 at q = (0, 1/5, −1/5), ×2, 27 cm⁻¹, 2.1 km/s, 1.2 ps, 3.2%; branch 1 at q = (1/5, 0, 0), ×2, 11 cm⁻¹, 2.5 km/s, 0.72 ps, 2.9%; branch 3 at q = (1/5, −1/5, 0), ×2, 37 cm⁻¹, 3.0 km/s, 0.38 ps, 2.3%. The modes nearest Γ also stand for the longer waves that the mesh misses, so their shares, and those of the lowest frequencies, depend on the mesh. The four-phonon rates are sampled at random, so the lifetime and share of a mode that is scattered mostly that way can be far off.", "It would be 8% higher without four-phonon scattering, the same with one isotope of each element, and the same by relaxation times. Tunnelling between modes gives 97% of it, or 2.1 W/(m K), which is left out of the shares of the heat above. In grains of 100 nm, whose walls scatter every phonon, it is 2.17 W/(m K), or 100% as much. That includes 2.1 W/(m K) of tunnelling, which was calculated again with the walls' scattering added to the modes' widths. Of the heat in those grains, tunnelling aside, half is carried below 36 cm⁻¹ and nine tenths below 368, and the lowest three branches carry 72%. Tunnelling isn't calculated again for the mean values without four-phonon scattering and with one isotope of each element, but is held at 2.1 W/(m K).", "By the fitted force constants, the lowest optical mode at Γ is 56 cm⁻¹, with 54% of its kinetic energy on C (12% on C1 and 10% on C2), 24% on F and 17% on O; and the lowest mode of the waves that double the cell, at q = (1/2, 0, 0), is 23 cm⁻¹, moving the atoms mostly along c, with 49% of its kinetic energy on C and 31% on O (11% on O2 and 11% on O3). Under 40 cm⁻¹ the fit can be off by tens of cm⁻¹, and can hide a weak instability. A mode can be low because its atoms are heavy, so these shares needn't show which atom is held most loosely.", "At 600 K its phonons are strongly damped. Heat then also shifts their frequencies, which is left out, and can change the value by a third or more. The widths and the four-phonon share may be too high, and the conductivity too low, since the crystal has stiff bonds, with phonons up to 3411 cm⁻¹, and where such bonds swing, as in a molecular ion, this method can overstate four-phonon scattering. Hydrogen's zero-point motion is large, and its effect on the force constants is left out. In our test, r²SCAN gave LiH 1.5 times its measured conductivity, and NaH 3 times a pressed pellet's.", "In its harmonic spectrum, by frozen waves, a mode at Γ or on the zone's boundary is too soft, beside the calculation's noise, to be sure of its frequency or that it's real.", "The remaining notes are on the crystal's structure and ground state.", "Its volume ends 9% smaller than in the measured structure from which it began. The calculation leaves out thermal and zero-point expansion."]}, "run_times": {"this_property": ["Drawing of randomly displaced supercells: 8 s on 4 vCPUs (AMD EPYC).", "r²SCAN+rVV10 single point, 146 runs: from 4 s (108 atoms, 2 k-points) to 33 s (180 atoms, 4 k-points) on 16 vCPUs, summing to 19 min.", "r²SCAN DFPT permittivity and Born charges with their ground state (36 atoms, 36 k-points, further k-points of its own for the field's response): 12 s on 16 vCPUs (AMD EPYC).", "phono3py and FourPhonon, phonon Boltzmann transport with three-phonon scattering and randomly sampled four-phonon processes, after a fit of force constants to given forces (36 atoms, 125 three-phonon q-points): 68 min on 32 vCPUs (Intel Xeon).", "Together these used 41 vCPU-hours."]}}